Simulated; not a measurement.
{"formula": "Rh2Sn3S3", "space_group": "R-3", "property": "orbital make-up of the electronic states", "method": {"name": "r²SCAN, with Löwdin's projections of the states", "program": "our DFT code", "known_error": "In our tests on 61 crystals, our DFT code and VASP agreed within 0.05 eV on a centre and 1 point on a share nine times in ten, but another choice of orbitals often changes a share by 10 to 60% of itself, and typically moves a centre by 0.1 eV, or by 0.3 for an early metal's d and 0.7 for a metal's p."}, "notes": ["Our DFT code projects the states on free atoms' orbitals, made orthogonal by Löwdin's method, and our own script averages over energy, so counts and shares are approximate.", "A shell's centre is the mean energy of the middle 80% of its filled states, over all its element's atoms, and its marks are the means around their 10% and 90% points. Its count includes its share of the bonds, so a formally empty shell has one too.", "Energies are from the valence-band top, and states are counted down to −12 eV, or −17 for Sn 5s, Sn 5p and S 3p. A shell may have gaps between its marks, so its centre is a mean and needn't be a level. Weight in a distant band can pull a mark far out, and the centre too.", "The shares of the highest filled and the lowest empty state are means over any states that are degenerate with them. Those within 0.3 eV can differ, since a flatter band nearby can outweigh that state.", "The rest of the states lies in shells that aren't named, such as most elements' outer s, or in no orbital, as between the atoms. Most metals' empty p shells aren't projected on, so their neighbours' counts and shares take in part of that weight.", "These states are calculated without spin–orbit coupling, which would split Sn 5p."], "structure": {"cell": {"a": 12.364, "c": 15.125}, "sites": [["Rh", "6c", 0, 0, 0.2427], ["Rh", "18f", -0.0005, 0.4973, 0.2414], ["Sn", "18f", 0.0157, 0.1774, 0.3394], ["Sn", "18f", 0.0579, 0.6011, 0.6027], ["S", "18f", 0.0191, 0.1824, 0.8337], ["S", "18f", 0.0509, 0.5998, 0.0995]], "relaxed_in": "r²SCAN", "starting_structure": "a calculated one from the Alexandria database"}, "values": {"filled_shells": {"Rh 4d": {"electrons_per_atom": 8.3, "centre_eV": -2.89, "lower_mark_eV": -5.3, "upper_mark_eV": -1.5}, "Sn 5s": {"electrons_per_atom": 1.5, "centre_eV": -7.44, "lower_mark_eV": -10.1, "upper_mark_eV": -3.3}, "Sn 5p": {"electrons_per_atom": 2.1, "centre_eV": null, "lower_mark_eV": null, "upper_mark_eV": -1.3}, "S 3p": {"electrons_per_atom": 4.5, "centre_eV": -4.22, "lower_mark_eV": -7.0, "upper_mark_eV": -1.6}}, "shares_within_0.3_eV_of_the_valence_band_top_percent": {"S 3p": 45, "Rh 4d": 26, "Sn 5p": 19, "Sn 5s": 3, "the rest": 7}, "shares_within_0.3_eV_of_the_conduction_band_bottom_percent": {"Rh 4d": 38, "Sn 5p": 20, "S 3p": 18, "Sn 5s": 14, "the rest": 11}, "shares_of_the_highest_filled_state_percent": {"S 3p": 52, "Rh 4d": 27, "Sn 5p": 13, "Sn 5s": 1, "the rest": 6}, "shares_of_the_lowest_empty_state_percent": {"Rh 4d": 43, "S 3p": 16, "Sn 5s": 16, "Sn 5p": 13, "the rest": 12}}, "ground_state": {"method": "r²SCAN", "program": "our DFT code", "energy_above_hull_meV_per_atom": 0, "magnetic_order": "none"}, "notes_on_the_results": {"notes": ["Part of Sn 5p lies far down, among the s bands, which pull its lower mark down to −10.6 eV, and can pull its centre too, which comes out at −3.94 eV, so neither is given as a value.", "The remaining notes are on the crystal's structure and ground state.", "At its size, the gap in r²SCAN is typically 20 to 40% too narrow, by our tests, and can be under half the real one."]}, "run_times": {"this_property": ["Our DFT code, r²SCAN single point with density of states (32 atoms, 4×4×4 k-mesh, 7×7×7 k-mesh for the density of states): 1.7 min on 16 vCPUs (AMD EPYC)."]}}